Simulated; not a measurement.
{"material": "amorphous SiO₂/largely crystalline HfO₂ with an oxide layer of 75% Ti and 25% Be", "family": "dipole layers between amorphous silica and largely crystalline hafnia", "design": {"dopant": "Ti", "codopant": "Be", "share": 25}, "added_cations_1e14_per_cm2": {"Be": 1.81, "Ti": 5.44}, "method": "Learned potentials made this structure. NEP89 quenched the two films, and PET-MAD relaxed them, and then, with every mass set to 25 u, melted the middle of the stack at 5000 K, held it at 3200 K for 4.5 ps, cooled it to 1400 K in 9 ps and then to 100 K, and relaxed it. r²SCAN at 500 eV (PAW, Γ point, dipole correction) then relaxed it for up to 12 steps, towards 0.12 eV/Å. Atoms tagged 0 stayed where the potentials put them, and those tagged 2 moved as one body. The undoped stacks' and crystalline oxides' values were calculated beforehand in the DFT code, with the same PAW files. A threshold shift is the vacuum step of a blank, which is the same stack with a layer of HfO₂, less this stack's.", "check_against_measurements": "This method missed its check: for six elements, differences between mean shifts were 0.32 V off, where 0.25 was allowed and predicting no change gives 0.44. That supports a large change's direction, and not its size. The other quantities are unchecked. No measured shift was compared for Be. Measured with Ti alone, in other stacks: about +0.25 V for 1 nm of its oxide (Maeng et al., Applied Physics Letters 96, 082905, 2010).", "limits": "There is no silicon channel, gate metal or fixed charge, and the layer was put at the interface by hand. The potentials have no explicit long-range electrostatics. PET-MAD's energies favour large dipoles more than r²SCAN's do, so it probably exaggerates differences between layers. The slab's free faces can set its gap. The melt's height is fixed by an assumed volume for each oxide, which the added thickness mostly repeats.", "note": "This is one small glass. Its step scatters from glass to glass by 0.6 to 1.2 V, depending on the layer, so only the mean of many is a prediction. A state's shares are as the DFT code divides it among the atoms, and another division would give other shares.", "zero_of_the_shifts": "The blank only adds HfO₂ to HfO₂, which should shift nothing, yet its vacuum step lies 0.26 ± 0.05 V from that of the stack with no layer, for an unknown cause. So the zero of these shifts is unsure by about that much, and those from the blank were mostly more negative than the measured ones. This layer's mean shift is negative from the blank and positive from the stack with no layer, so the calculation doesn't show which way it moves a threshold.", "threshold_shift_of_all_cells_V": {"mean": -0.066, "standard_error": 0.066, "cells": 126, "mean_from_the_stack_with_no_layer": 0.199}, "r2SCAN": {"vacuum_step_hafnia_less_silica_eV": -1.909, "slab_gap_eV": 3.196, "highest_filled_state_shares": {"O": 0.94, "Si": 0.02, "Hf": 0.02, "Ti": 0.01, "Be": 0.01}, "lowest_empty_state_shares": {"O": 0.2, "Si": 0.01, "Hf": 0.01, "Ti": 0.78, "Be": 0.0}, "threshold_shift_V": 0.57, "largest_force_left_eV_per_angstrom": 0.088, "dopants": {"Be": {"effective_coordination_number": 2.95, "oxygen_bond_angstrom": 1.527, "share_of_its_oxygens_on_Si": 0.33, "share_of_its_oxygens_on_Hf": 0.67}, "Ti": {"effective_coordination_number": 4.34, "oxygen_bond_angstrom": 1.871, "share_of_its_oxygens_on_Si": 0.27, "share_of_its_oxygens_on_Hf": 0.59}}, "Si_O_Si_bridges": 42, "oxygens_on_one_Si": 12, "O_O_bonds": 0}, "structure_from_the_learned_potentials": {"cell_angstrom": [10.5, 10.5, 29.0], "elements": "O Si O O O O Si O O O Si O O O Si O O Si O Si O Si O O O Si O Si Si O Si Si O O O O Si O O O O O Si O O O O O Si Si Si Si O O O O O O O O Si O O Si Si Si O O Si O Si O Hf O O O Hf Hf Hf O O O Hf Hf O O O Hf Hf O O Hf O O O O Hf O O Hf Hf Hf O O O O O O Hf O Hf O O O O O Hf O Hf Hf O Hf O Hf O O O O O O Hf O Hf O O O O O Hf Hf O O O O Ti O O Ti O O O Be O O Ti O Ti Ti O Be O O Ti O O O", "tags": "1010111101100101101110101000101111011100001000010010101001000001011011002222222111221221121211111221122211222111212121212121212122112212121112111111111111111111111111", "positions_angstrom": [[7.442, 5.294, 14.398], [9.276, 6.598, 9.018], [2.492, 0.195, 11.39], [2.996, 5.014, 5.301], [9.02, 3.18, 10.303], [9.6, 9.294, 10.958], [7.91, 6.23, 15.664], [5.448, 1.284, 12.796], [1.563, 6.036, 7.032], [6.179, 9.222, 14.146], [2.99, 9.904, 12.718], [9.256, 2.443, 7.586], [2.486, 1.594, 9.026], [8.19, 0.961, 11.36], [8.118, 1.306, 7.475], [0.17, 1.306, 10.575], [6.865, 2.279, 20.058], [5.619, 5.34, 8.572], [4.746, 1.091, 10.334], [3.274, 0.554, 10.024], [7.266, 8.494, 11.891], [3.418, 9.474, 7.555], [5.672, 4.433, 12.685], [8.483, 7.932, 8.5], [7.078, 2.726, 14.335], [4.455, 5.193, 6.004], [5.246, 6.572, 5.642], [1.819, 4.564, 6.369], [6.338, 4.143, 14.155], [4.248, 5.209, 7.662], [5.103, 2.136, 11.491], [0.182, 2.936, 10.335], [1.87, 8.765, 13.039], [8.846, 6.666, 10.607], [0.328, 7.123, 8.965], [3.326, 5.393, 11.782], [9.688, 0.333, 11.454], [9.289, 5.726, 16.353], [0.644, 3.569, 8.873], [4.739, 2.2, 7.718], [10.146, 8.079, 6.591], [4.772, 8.794, 6.98], [8.812, 7.991, 11.598], [6.522, 4.073, 8.053], [7.016, 1.912, 6.441], [3.622, 9.763, 9.158], [6.17, 6.789, 8.1], [6.435, 2.843, 10.864], [5.922, 2.996, 6.962], [5.887, 7.631, 6.727], [7.745, 2.104, 10.29], [8.675, 8.676, 7.074], [2.486, 4.091, 13.881], [8.685, 10.321, 7.123], [1.157, 3.646, 11.474], [0.257, 4.085, 6.266], [2.465, 3.141, 6.89], [10.445, 1.936, 15.664], [2.119, 8.528, 7.408], [7.323, 1.287, 8.889], [10.026, 3.853, 7.719], [3.101, 0.407, 6.822], [5.366, 3.873, 5.702], [4.957, 5.575, 11.758], [0.922, 7.451, 7.471], [5.835, 8.483, 12.702], [5.367, 6.939, 12.524], [9.201, 5.213, 8.119], [2.595, 3.993, 12.233], [5.414, 5.438, 10.185], [3.167, 1.871, 7.57], [7.318, 8.254, 6.237], [9.648, 2.355, 22.169], [8.293, 9.359, 23.63], [3.043, 5.855, 23.639], [8.293, 5.855, 23.631], [9.661, 5.854, 22.162], [6.992, 4.103, 23.268], [9.661, 9.356, 22.161], [9.094, 5.835, 19.818], [7.173, 1.451, 17.746], [1.608, 9.37, 19.653], [1.746, 7.605, 23.269], [6.998, 7.606, 23.261], [1.424, 6.993, 15.088], [8.235, 0.619, 21.679], [5.843, 2.357, 23.697], [0.842, 2.543, 17.391], [8.13, 7.804, 19.577], [2.985, 4.098, 21.688], [6.596, 4.316, 18.582], [1.738, 0.607, 23.276], [4.161, 3.962, 17.998], [1.457, 7.605, 17.732], [4.875, 1.078, 15.765], [6.926, 9.595, 19.502], [5.244, 5.83, 17.927], [0.591, 2.355, 23.699], [5.514, 4.103, 21.884], [6.298, 0.909, 14.471], [2.756, 4.186, 19.497], [4.409, 5.856, 22.167], [0.265, 4.103, 21.886], [5.853, 5.86, 23.689], [2.602, 2.437, 16.173], [2.9, 0.424, 14.009], [2.997, 7.608, 21.685], [5.513, 0.609, 21.885], [4.396, 2.357, 22.176], [1.507, 5.835, 19.616], [2.899, 0.574, 19.481], [4.094, 5.841, 19.95], [5.854, 9.354, 23.691], [3.238, 9.165, 15.937], [5.524, 7.607, 21.873], [9.425, 0.435, 17.82], [6.992, 0.608, 23.268], [9.432, 2.258, 20.106], [4.408, 9.357, 22.169], [0.248, 9.394, 18.164], [3.034, 2.358, 23.657], [2.732, 7.567, 19.597], [8.236, 4.096, 21.68], [8.281, 3.892, 19.58], [0.602, 5.859, 23.693], [4.105, 9.265, 20.057], [3.042, 9.358, 23.641], [4.125, 2.375, 20.067], [0.265, 0.61, 21.886], [2.984, 0.619, 21.69], [5.545, 2.441, 18.556], [4.993, 3.978, 15.133], [1.74, 4.102, 23.275], [8.285, 2.357, 23.648], [9.756, 3.819, 18.159], [0.275, 7.606, 21.876], [1.568, 4.472, 17.36], [8.248, 7.608, 21.675], [8.173, 0.733, 19.562], [10.456, 5.773, 17.954], [9.456, 9.473, 19.996], [0.601, 9.353, 23.692], [9.481, 7.764, 18.1], [6.341, 7.264, 18.973], [2.723, 7.505, 16.337], [3.697, 5.91, 16.263], [9.669, 7.641, 12.947], [3.248, 4.138, 15.564], [4.443, 9.265, 12.326], [1.739, 2.398, 19.258], [10.092, 0.386, 13.035], [6.876, 8.682, 15.486], [4.528, 0.515, 18.288], [8.121, 0.363, 15.396], [3.168, 0.548, 15.812], [6.213, 9.148, 16.834], [9.902, 0.493, 14.83], [5.454, 9.125, 18.41], [4.038, 7.683, 18.01], [8.209, 0.788, 16.891], [3.681, 2.892, 11.736], [8.047, 7.775, 15.287], [0.529, 8.162, 14.074], [1.73, 0.43, 17.581], [6.579, 6.096, 16.584], [0.198, 9.468, 15.464]]}, "structure_after_r2SCAN": {"cell_angstrom": [10.5, 10.5, 29.0], "elements": "O Si O O O O Si O O O Si O O O Si O O Si O Si O Si O O O Si O Si Si O Si Si O O O O Si O O O O O Si O O O O O Si Si Si Si O O O O O O O O Si O O Si Si Si O O Si O Si O Hf O O O Hf Hf Hf O O O Hf Hf O O O Hf Hf O O Hf O O O O Hf O O Hf Hf Hf O O O O O O Hf O Hf O O O O O Hf O Hf Hf O Hf O Hf O O O O O O Hf O Hf O O O O O Hf Hf O O O O Ti O O Ti O O O Be O O Ti O Ti Ti O Be O O Ti O O O", "tags": "1010111101100101101110101000101111011100001000010010101001000001011011002222222111221221121211111221122211222111212121212121212122112212121112111111111111111111111111", "positions_angstrom": [[7.48, 5.097, 14.101], [9.276, 6.598, 9.018], [2.559, 0.246, 11.397], [2.996, 5.014, 5.301], [9.035, 3.125, 10.308], [9.574, 9.208, 10.792], [7.975, 5.991, 15.374], [5.273, 1.316, 12.742], [1.563, 6.036, 7.032], [6.124, 9.114, 13.98], [3.092, 9.808, 12.608], [9.256, 2.443, 7.586], [2.486, 1.594, 9.026], [8.222, 0.886, 11.346], [8.118, 1.306, 7.475], [0.17, 1.227, 10.459], [6.802, 1.821, 19.676], [5.619, 5.34, 8.572], [4.816, 1.065, 10.244], [3.313, 0.57, 10.005], [7.26, 8.407, 11.757], [3.418, 9.474, 7.555], [5.547, 4.289, 12.611], [8.483, 7.932, 8.5], [7.189, 2.529, 14.076], [4.455, 5.193, 6.004], [5.246, 6.572, 5.642], [1.819, 4.564, 6.369], [6.388, 3.926, 13.97], [4.248, 5.209, 7.662], [5.096, 2.147, 11.386], [0.18, 2.873, 10.297], [1.973, 8.649, 12.84], [8.815, 6.57, 10.571], [0.328, 7.123, 8.965], [3.249, 5.356, 11.808], [9.714, 0.228, 11.325], [9.389, 5.442, 15.959], [0.644, 3.569, 8.873], [4.739, 2.2, 7.718], [10.146, 8.079, 6.591], [4.772, 8.794, 6.98], [8.804, 7.929, 11.492], [6.522, 4.073, 8.053], [7.016, 1.912, 6.441], [3.622, 9.763, 9.158], [6.17, 6.789, 8.1], [6.484, 2.817, 10.866], [5.922, 2.996, 6.962], [5.887, 7.631, 6.727], [7.771, 2.056, 10.295], [8.675, 8.676, 7.074], [2.593, 3.752, 13.782], [8.685, 10.321, 7.123], [1.12, 3.559, 11.465], [0.257, 4.085, 6.266], [2.465, 3.141, 6.89], [10.407, 1.629, 15.407], [2.119, 8.528, 7.408], [7.323, 1.287, 8.889], [10.026, 3.853, 7.719], [3.101, 0.407, 6.822], [5.366, 3.873, 5.702], [4.884, 5.497, 11.734], [0.922, 7.451, 7.471], [5.831, 8.374, 12.541], [5.362, 6.828, 12.515], [9.201, 5.213, 8.119], [2.585, 3.889, 12.141], [5.355, 5.402, 10.172], [3.167, 1.871, 7.57], [7.318, 8.254, 6.237], [9.601, 1.9, 21.813], [8.246, 8.904, 23.273], [2.996, 5.4, 23.283], [8.246, 5.399, 23.275], [9.614, 5.399, 21.806], [6.945, 3.647, 22.912], [9.614, 8.901, 21.804], [9.026, 5.387, 19.474], [7.172, 1.009, 17.435], [1.564, 8.902, 19.3], [1.699, 7.149, 22.913], [6.951, 7.15, 22.904], [1.517, 6.664, 14.707], [8.188, 0.164, 21.323], [5.796, 1.902, 23.341], [0.794, 2.139, 17.136], [8.095, 7.363, 19.248], [2.938, 3.642, 21.332], [6.528, 3.833, 18.203], [1.692, 0.152, 22.92], [4.104, 3.531, 17.602], [1.439, 7.144, 17.382], [5.023, 1.054, 15.765], [6.876, 9.145, 19.224], [5.267, 5.395, 17.58], [0.544, 1.9, 23.342], [5.467, 3.647, 21.528], [6.265, 0.794, 14.294], [2.715, 3.772, 19.145], [4.362, 5.4, 21.81], [0.218, 3.647, 21.53], [5.806, 5.405, 23.333], [2.586, 2.013, 16.011], [3.157, 0.144, 14.008], [2.95, 7.152, 21.329], [5.466, 0.154, 21.528], [4.35, 1.901, 21.82], [1.464, 5.422, 19.323], [2.798, 0.147, 19.171], [4.069, 5.373, 19.593], [5.807, 8.898, 23.334], [3.235, 8.815, 15.779], [5.477, 7.152, 21.516], [9.379, -0.05, 17.462], [6.945, 0.153, 22.912], [9.389, 1.809, 19.731], [4.361, 8.902, 21.812], [0.221, 8.936, 17.781], [2.988, 1.903, 23.301], [2.686, 7.122, 19.256], [8.189, 3.641, 21.324], [8.212, 3.428, 19.219], [0.555, 5.403, 23.337], [4.07, 8.855, 19.722], [2.995, 8.903, 23.284], [4.106, 1.905, 19.674], [0.218, 0.154, 21.529], [2.937, 0.164, 21.334], [5.484, 1.974, 18.119], [5.137, 3.686, 15.046], [1.693, 3.647, 22.919], [8.238, 1.902, 23.292], [9.687, 3.424, 17.794], [0.228, 7.151, 21.52], [1.562, 4.054, 17.124], [8.201, 7.152, 21.319], [8.126, 0.278, 19.221], [10.419, 5.362, 17.641], [9.416, 9.022, 19.65], [0.554, 8.897, 23.336], [9.455, 7.314, 17.783], [6.276, 6.835, 18.704], [2.744, 7.128, 16.017], [3.724, 5.531, 15.999], [9.692, 7.577, 12.809], [3.361, 3.714, 15.452], [4.499, 9.175, 12.062], [1.676, 1.994, 19.008], [10.221, 0.142, 12.873], [6.886, 8.488, 15.234], [4.315, 0.036, 17.849], [8.097, 0.035, 15.077], [3.338, 0.23, 15.85], [6.197, 8.794, 16.592], [9.906, 0.154, 14.636], [5.41, 8.635, 18.146], [4.025, 7.245, 17.72], [8.174, 0.336, 16.577], [3.66, 2.91, 11.429], [8.021, 7.545, 15.023], [0.653, 7.959, 13.835], [1.653, 0.054, 17.326], [6.714, 5.764, 16.374], [0.225, 9.115, 15.304]]}, "run_times": ["melt and quench of 2 cells with the learned potential PET-MAD, 64 runs (166 atoms): 2,324 to 5,666 s each on 4 vCPUs (AMD EPYC, Intel Xeon).", "r²SCAN relaxation, 128 runs (166 atoms): 115 to 806 s each on 16 vCPUs (AMD EPYC, Intel Xeon).", "HSE06 single point, 4 runs (166 atoms): 637 to 804 s each on 16 vCPUs (AMD EPYC, Intel Xeon)."]}